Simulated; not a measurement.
{"formula": "TmZn", "space_group": "Pm-3m", "property": "relaxed structure and ground state", "method": {"name": "MS2", "program": "VASP 6.6.1", "in_general": "The crystal is relaxed with density functional theory in VASP, a plane-wave PAW code, using MS2, a meta-GGA functional, with spin. DFT starts from a learned potential's guess (PET-MAD or PET-OMat) where that lies near the starting structure, and from the starting structure too where the guess goes far. A few collinear magnetic orders are tried wherever a moment survives, and the relaxation keeps the starting symmetry unless such an order lowers it. All this is at 0 K, for perfectly ordered crystals, without zero-point energy, spin–orbit coupling, a Hubbard U or long-range dispersion forces. VASP gives the energies, forces and stresses, and our own optimiser moves the atoms and the cell, with the stress corrected for the finite cutoff. In our tests, runs on one structure settled in states up to 0.17 eV per atom apart, and volumes were up to 8% too small.", "caveats": ["Holding 4f in the core can leave false steps in formation energy against La and Lu, which keep it in the valence. We haven't measured them in MS2. A frozen 4f shell overstates the lanthanides' contraction. In our r²SCAN tests against measured cells, insulators' volumes were typically 2% too large with Pr or Nd and 1 to 2% too small with Dy to Tm, against 0.5% too large with Y, La or Lu.", "Our PAW files hold the 4f electrons of Tm in the core, as those of a trivalent ion, so its 4f moments and levels are left out unless a method treats that shell by name."]}, "notes": ["Tm is calculated as trivalent, with its 4f electrons held in the core, so their moment and levels are left out.", "Holding 4f in the core can leave false steps in formation energy against La and Lu, which keep it in the valence. We haven't measured them in MS2. A frozen 4f shell overstates the lanthanides' contraction. In our r²SCAN tests against measured cells, insulators' volumes were typically 2% too large with Pr or Nd and 1 to 2% too small with Dy to Tm, against 0.5% too large with Y, La or Lu."], "values": {"volume_Å3_per_atom": 20.73, "density_g_per_cm3": 9.39, "formation_energy_eV_per_atom": -0.342, "band_gap_eV": 0.0, "magnetic_order_without_4f_moments": "none"}, "structure": {"cell": {"a": 3.461}, "sites": [["Tm", "1a", 0, 0, 0], ["Zn", "1b", 0.5, 0.5, 0.5]], "relaxed_in": "MS2", "starting_structure": "a measured one from the Crystallography Open Database", "before_relaxation": {"space_group": "Pm-3m", "cell": {"a": 3.514}, "sites": [["Tm", "1a", 0, 0, 0], ["Zn", "1b", 0.5, 0.5, 0.5]]}}, "measured": ["Measured at an unlisted temperature: a = 3.514 Å (Sov. J. Contemp. Phys. 25, 24, 1990; COD 1539463). The relaxed volume is 4.5% smaller."], "notes_on_the_results": {"notes": ["Relaxed TmZn: space group Pm-3m, 2 atoms in the primitive cell, 20.73 Å³ per atom, 9.39 g/cm³", "Neighbours: Tm has 8 Zn at 3.00 Å and 6 Tm at 3.46 Å. Zn has 8 Tm at 3.00 Å [cube]. The shortest Zn–Zn distance is 3.46 Å.", "Formation energy: −0.342 eV per atom, from hcp Tm (space group P6_3/mmc) and hcp Zn (space group P6_3/mmc).", "Magnetism: no moments. No lower state came from starting with parallel or opposed spins. The first, coarse run had moments, which died in the relaxation. Tm's 4f moment is left out, since its 4f electrons are held in the core.", "Band gap (MS2): none, so it is a metal. The density of states at the Fermi level, averaged over about 0.1 eV, is 1.11 per eV per atom."]}, "run_times": {"this_calculation": ["The learned potential PET-OMat, first guess at the structure, which DFT may not use (2 atoms): 7 s on 4 vCPUs (Intel Xeon).", "VASP, MS2 single point, 7 runs (light settings): from 23 s (2 atoms, 11×11×11 k-mesh) to 3.1 min (4 atoms, 512 k-points, spin-polarised) on 4 vCPUs, summing to 10 min.", "The learned potential PET-OMat, finite-difference Hessian to precondition DFT's relaxation, 3 runs (2 atoms): 8 to 11 s each on 4 vCPUs (AMD EPYC), summing to 28 s.", "VASP, MS2 relaxation, 3 runs (2 atoms, 3 steps): from 3.2 min (2,916 k-points) to 6.0 min (1,024 k-points, spin-polarised) on 4 vCPUs, summing to 14 min.", "VASP, MS2 single point with band energies (2 atoms, 11×11×11 k-mesh, bands at 118 k-points): 1.7 min on 4 vCPUs (AMD EPYC).", "Together these used 1.8 vCPU-hours."]}}